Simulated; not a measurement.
{"formula": "Mg2SeS", "space_group": "I-42d", "property": "relaxed structure and formation energy", "method": {"name": "r²SCAN", "program": "dft", "known_error": "On compounds other than oxides and halides in our tests, it missed measured formation enthalpies by 0.06 eV per atom and volumes by 1.6% on average. Its competing phases and elements may have used one too. Put on one zero, their energies agreed within 0.13 meV per atom in nine of ten, but about one magnetic run in fifty ended in another state."}, "notes": ["A learned potential took the relaxation's first steps, and DFT finished it. No distortion of lower symmetry was looked for, except any that an order of spins or orbitals brings, so the crystal may be unstable against one.", "The hull is built from a list of measured and predicted phases of these elements, in the same method. Most of those were relaxed by a learned potential and then loosely by DFT, which in a few left the potential's cell as it was.", "The formation energy is relative to hcp Mg, trigonal Se and orthorhombic S₈.", "The gap in r²SCAN is typically 20 to 30% too narrow, by our tests."], "caution": "Some of these results are doubtful; see the notes after them.", "values": {"formation_energy_eV_per_atom": -1.553, "energy_above_hull_meV_per_atom": 22, "cohesive_energy_eV_per_atom": 3.78, "band_gap_eV": 3.64, "gap_is_direct": true, "least_direct_gap_eV": 3.64, "density_g_per_cm3": 2.71, "volume_Å3_per_atom": 24.41, "magnetic_order": "none", "dimensions_of_bonding": 3, "is_polar": false, "nearest_neighbours_Å": {"Mg–S": 2.46, "Mg–Se": 2.57}, "neighbours": {"Mg": "2 S at 2.46 Å and 2 Se at 2.57 Å [MgS₂Se₂ tetrahedron, angles 106 to 113°]", "Se": "4 Mg at 2.57 Å", "S": "4 Mg at 2.46 Å"}, "shortest_distances_of_other_pairs_Å": {"Mg–Mg": 3.98}, "lowest_mixture_of_other_formulas": [{"formula": "MgS", "space_group": "Fm-3m", "share_of_atoms": 0.5, "formation_energy_eV_per_atom": -1.677, "structure_is_from": "the Materials Project"}, {"formula": "MgSe", "space_group": "P6_3mc", "share_of_atoms": 0.5, "formation_energy_eV_per_atom": -1.473, "structure_is_from": "the Materials Project"}], "energy_above_that_mixture_meV_per_atom": 22}, "structure": {"cell": {"a": 5.806, "c": 11.587}, "sites": [["Mg", "8d", 0.266, 0.25, 0.125], ["Se", "4a", 0, 0, 0], ["S", "4b", 0, 0, 0.5]], "relaxed_in": "r²SCAN", "before_relaxation": {"source": "a calculated one from the Alexandria database", "space_group": "I-42d", "cell": {"a": 5.851, "c": 11.662}, "sites": [["Mg", "8d", 0.2664, 0.25, 0.125], ["Se", "4a", 0, 0, 0], ["S", "4b", 0, 0, 0.5]]}}, "notes_on_the_results": {"notes": ["Through its 2 Se and 2 S, Mg shares corners with 12 Mg (Mg–S/Se–Mg 108 to 111°).", "The MgSe in the mixture lies 11 meV per atom below a measured form, which is in space group Fm-3m (COD 9008673).", "Another structure of this formula, one from the Materials Project in space group P-4m2, lies 4 meV per atom above the crystal, which counts as a tie, and has nearly the same volume.", "No moments survive from a start with parallel spins.", "The band gap is direct, at Γ."]}, "run_times": {"relaxation_and_ground_state": ["The learned potential PET-MAD, first guess at the structure, which DFT may not use (8 atoms): 11 s on 4 vCPUs (Intel Xeon).", "r²SCAN single point, 2 runs (8 atoms): 9 s (75 k-points, spin-polarised) and 12 s (200 k-points) on 4 vCPUs (AMD EPYC).", "r²SCAN relaxation (8 atoms, 75 k-points, 4 steps): 10 s on 4 vCPUs (AMD EPYC).", "r²SCAN single point with band energies, 2 runs (8 atoms, 75 k-points): 9 s (bands at 9 k-points) and 14 s (bands at 49 k-points) on 4 vCPUs (AMD EPYC).", "Together these used 4.3 vCPU-minutes."]}}